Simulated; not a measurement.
{"formula": "CsCuZrSe3", "space_group": "Cmcm", "property": "dielectric response", "method": {"name": "r²SCAN perturbation theory for the field, and r²SCAN+rVV10 finite displacements for the vibrations, at 0 K", "program": "dft", "known_error": "In our tests against measurements, in r²SCAN, electronic permittivities over 5, in transition metals' compounds, were typically 16% too high (12 crystals), and static ones over 40 were from 6 to 130% too high, the largest worst (8, mostly measured at room temperature)."}, "notes": ["In our tests on crystals that have gaps under 1.5 eV and no Pb or Bi, the electronic permittivity was up to 40% off.", "Our six compounds of Cu had electronic permittivities 15 to 38% too high.", "The indices and the reflectance, at normal incidence, hold well below the gap and above the vibrations, and the polarisability is by Clausius and Mossotti's relation. A single permittivity is a mean over directions, and the single index and the reflectance follow from the mean electronic permittivity. The principal indices are listed lowest first, and the birefringence is their spread.", "Tensors have x along a and y in the plane of a and b, and a Born tensor is that of the atom at its site's listed position, with a row for each direction of the field. An element's sites are numbered in the structure's order.", "The listed frequencies are harmonic, at Γ and transverse, with each degenerate set given once. Stability away from Γ wasn't calculated.", "The remaining notes are on the crystal's structure and ground state.", "r²SCAN+rVV10 puts Cu's and Ag's filled d levels too high, so such a compound's gap is typically 0.6 to 1.1 eV too narrow, and can close."], "caution": "Some of these results are doubtful; see the notes after them.", "structure": {"cell": {"a": 3.902, "b": 15.871, "c": 10.21}, "sites": [["Cs", "4c", 0, 0.2556, 0.25], ["Cu", "4c", 0, 0.534, 0.25], ["Zr", "4a", 0, 0, 0], ["Se", "4c", 0, 0.9418, 0.25], ["Se", "8f", 0, 0.3854, 0.5511]], "relaxed_in": "r²SCAN+rVV10", "starting_structure": "a measured one from the Crystallography Open Database"}, "values": {"static_permittivity": 72.3, "electronic_permittivity": 8.53, "ionic_permittivity": 63.8, "refractive_index": 2.92, "principal_refractive_indices": [2.219, 3.157, 3.269], "birefringence": 1.05, "reflectance_below_the_gap": 0.24, "electronic_polarisability_Å3_per_formula_unit": 27.0, "static_permittivity_tensor": [[60.7, 0, 0], [0, 7.87, 0], [0, 0, 148]], "electronic_permittivity_tensor": [[10.7, 0, 0], [0, 4.92, 0], [0, 0, 9.97]], "born_charges_e": [{"site": "Cs", "mean": 1.48, "tensor": [[1.08, 0, 0], [0, 2.19, 0], [0, 0, 1.16]]}, {"site": "Cu", "mean": -0.03, "tensor": [[0.15, 0, 0], [0, 0.18, 0], [0, 0, -0.41]]}, {"site": "Zr", "mean": 6.18, "tensor": [[8.27, 0, 0], [0, 1.97, 0.18], [0, -0.51, 8.29]]}, {"site": "Se1", "mean": -2.46, "tensor": [[-1.15, 0, 0], [0, -0.97, 0], [0, 0, -5.27]]}, {"site": "Se2", "mean": -2.58, "tensor": [[-4.18, 0, 0], [0, -1.68, 0.14], [0, 0.16, -1.88]]}], "infrared_active_frequencies_cm-1": [33, 51, 55, 61, 83, 85, 99, 99, 154, 155, 175, 178, 198, 214, 226, 233], "permittivity_that_each_adds": [37.7, 5.4, 5.28, 0.01, 0.42, 0.74, 0.02, 11.2, 2.74, 0.0, 0.0, 0.08, 0.01, 0.01, 0.03, 0.2], "other_optical_frequencies_cm-1": [49, 51, 62, 63, 67, 78, 88, 97, 137, 138, 161, 170, 176, 185, 198, 199, 214], "highest_polar_longitudinal_frequency_cm-1": 248}, "ground_state": {"method": "r²SCAN+rVV10", "program": "dft", "energy_above_hull_meV_per_atom": 0, "magnetic_order": "none"}, "notes_on_the_results": {"notes": ["The least direct gap is only 0.50 eV in r²SCAN+rVV10, whose gaps are usually too narrow, so the electronic permittivity and the figures that grow with it may be too large. In our tests r²SCAN's ε∞ was 7% above measurement in GaAs, but 29% in Cu₂O, whose band edge has d states.", "Of the 63.8 that the ions add to the mean permittivity, 37.7 comes from the vibration at 33 cm⁻¹ (kinetic energy 68% Zr, 13% Cs and 12% Se), 11.2 from that at 99 cm⁻¹ (60% Se and 35% Zr) and 5.40 from that at 51 cm⁻¹ (40% Zr, 39% Cu and 18% Se). The polar vibrations' mean frequency, weighted by what each adds and taken over inverse squares, is 40 cm⁻¹.", "The lowest optical vibration's kinetic energy is 68% Zr, 13% Cs and 12% Se, and the highest one's 50% Zr, 38% Se and 12% Cu.", "The structure's symmetry forbids piezoelectricity."]}, "run_times": {"this_property": ["r²SCAN+rVV10 finite-difference Γ-point phonons with their ground state, 2 runs (12 atoms): 2.6 min (120 k-points) and 8.8 min (450 k-points) on 16 vCPUs (Intel Xeon).", "r²SCAN DFPT permittivity and Born charges with their ground state (12 atoms, 120 k-points, 640-point k-mesh for the density and further k-points of its own for the field's response): 76 s on 16 vCPUs (Intel Xeon).", "Together these used 3.4 vCPU-hours."]}}